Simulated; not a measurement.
{"film": "amorphous In–Zn oxide (In:Zn = 1:3)", "defect": "two added H, from a split H₂", "method": "Plane-wave PAW DFT in VASP 6.6.1, with the potentials In_d, Ga_d_GW, Zn, O and H, at 450 eV, in a periodic amorphous cell of about 72 metal atoms, made self-consistent at the one k-point (¼, ¼, ¼). Each run begins with a rough one in PBEsol, which in a charged cell gives a BRMIX warning, as it starts from neutral atoms. Every run is a single point at a structure that r²SCAN relaxed in our DFT code, in a cell that a learned potential had quenched. A defect's structure is a minimum from a search about one site. It needn't be the lowest there, nor its charge the stable one. The cell has one defect for about 100 O, and a uniform background cancels any charge. Its O are matched to the perfect film's by the least movement, which also names any vacant site, and a distance from the defect is from the nearest of that site and its H. r²SCAN and LAK are meta-GGAs, and HSE06 is a screened hybrid. A shift is a core electron's binding energy, as XPS sees it, less its element's mean in the perfect cell. An initial-state shift has no hole, and is that of the depth of r²SCAN's 1s level, for the metals too. A shift with the hole comes from the cost in total energy of taking an electron from one atom's O 1s, In 3d, Ga 2p or Zn 2p shell and out of the cell, while the valence electrons relax, without spin, and the atoms and the other core electrons are held. That cost less the 1s level's depth is set against its mean over eight O, or two atoms of that metal, drawn at random from the perfect cell, and the difference is added to the initial-state shift. A defect's cell is aligned with the perfect one on the levels of the half of the atoms that lie furthest from the defect. The atoms described are any hydroxyl's O, the nearest metal to any H on metal and, where electrons are trapped, the nearby metal or pair of metals whose spheres gain most s electrons in r²SCAN. Beside an H, those must also match the metals that hold the electrons in our DFT code. If that leaves no O or no metal, the most changed one is added, which is that within 4 Å whose 1s level the defect moves most, up or down. In, Ga and Zn count as bonded to O within 2.65, 2.35 and 2.5 Å, and to H within 2.45, 2.2 and 2.25, and H to O within 1.3.", "film's_making": "The film is modelled by 7 cubic, periodic and stoichiometric cells of 153 atoms, with no surface and no hydrogen of their own. A learned potential cooled each from a melt, at 30 K/ps from 1,900 to 700 K, at no pressure. Most compositions were cooled more slowly, but those like this one then tend to crystallise. 3 more of this film's cells were dropped for beginning to crystallise. r²SCAN relaxed the cells to zero pressure, though a cube keeps a shear stress of about 1 GPa, and aged them: it put a vacancy (neutral, and +2) or a proton at each O, or a hydride beside each metal atom, relaxed, undid that and relaxed again, and kept any form that was over 0.04 eV lower with no O–O or metal–metal bond. A wider search can still find lower ones. A sputtered or ALD film isn't made so, and its structure may differ.", "known_errors": "An initial-state shift can have the wrong sign beside a defect: in our first 450 or so defects, r²SCAN's hole added 0.4 to 1.0 eV at a hydroxyl, and took 0.3 to 1.0 eV from a metal with trapped electrons, 0.2 ± 0.1 from a hydride's metal and 0.1 ± 0.2 from an O beside a vacancy. Beside a charged defect that was alone, with no free carriers, the shifts would be roughly 0.2 eV higher for each positive charge and lower for each negative one, which can be 100% of them, and that isn't added. The few drawn atoms leave the zero of the shifts with a hole unsure by about 0.04 eV, or 8% of a shift of 0.5 eV. In five defects' cells, a cutoff of 600 eV or four k-points moved r²SCAN's shifts by at most 0.01 eV, or 2% of their mean size. Between gases, such shifts were within about 5% of those of PySCF with all electrons, though each metal had only two or three gases. No larger cell was tried, and no second code has repeated a film.", "lab_check": "Against hydroxyls' measured O 1s shifts in eight crystalline hydroxides and oxyhydroxides, r²SCAN's were 14% (0.16 eV) off on average, mostly too small, which passes our bar of 25%. LAK's and HSE06's were 12% off. In amorphous InGaZnO₄, ZnGa₂O₄ and ZnAl₂O₄, seven separations of O 1s from a metal's line, less the same in that metal's own oxide, were 92% (0.23 eV) off in r²SCAN, which misses that bar, though the sources themselves scatter by 0.1 to 0.3 eV. The shifts of metal–metal bonds in GaSe and InSe had the right sign and were 33% too small, but are too few for a test. No shift at a vacancy or a hydride was checked.", "series": "XPS shifts: split H₂ molecules in amorphous In–Zn oxide (In:Zn = 1:3)", "cell": {"name": "cell 1, site 149", "atoms_with_no_defect": "In18 Zn54 O81", "side_Å": 12.35, "film's_density_g/cm³": 6.03}, "charge": "0", "hydrogen_is": "one H on metal and a hydroxyl", "atoms_within_4_Å_of_the_defect_or_described_below,_by_their_numbers_in_this_cell,_xyz_in_Å": "H 153: 0.00 0.00 0.00; H 154: -1.83 -1.57 -2.67; O 88: -0.39 -0.36 -0.82; Zn 32: -1.17 -2.93 -2.06; Zn 41: -2.52 -0.45 -3.78; O 93: 0.61 0.16 1.85; Zn 42: -1.91 0.91 -1.24; Zn 57: 2.33 0.23 0.85; O 149: -4.36 -1.81 -2.96; O 76: -0.62 -0.29 -4.56; O 121: 0.69 -2.17 -2.84; O 139: -2.61 -3.28 -0.69; In 8: 0.65 -2.21 1.50; O 80: 2.23 -1.62 0.24; In 16: 0.51 0.00 -2.83; Zn 70: 1.02 2.39 -1.24; O 132: -3.28 0.99 -2.73; O 90: 0.28 2.93 0.47; Zn 21: -1.09 -0.31 2.82; O 107: 2.63 1.41 -0.74; O 115: -0.43 1.83 -2.45; Zn 30: 0.32 -2.01 -4.86; O 113: -1.37 -2.04 1.89; O 79: -3.12 -1.18 -5.46; Zn 28: 0.77 2.11 2.21; Zn 23: -2.76 -1.73 0.49; O 73: -1.00 -4.77 -2.69; O 142: -3.37 -0.04 -0.14; Zn 43: -4.20 -2.71 -4.77; In 3: -4.46 -3.58 -1.86; In 14: -4.83 -0.19 -1.68; Zn 49: 2.15 -2.26 -1.64; O 124: -2.57 2.64 -0.43; O 145: -0.70 -3.38 -5.77; O 128: -2.68 0.78 2.68; Zn 67: -0.04 -4.61 -4.39; Zn 46: -3.42 1.66 1.03", "about_this_form": ["The film doesn't go back once this defect is undone, so its changes include a lasting rearrangement."], "atoms": [{"line": "O 1s of atom 88", "is": "a hydroxyl's O", "neighbours_(and_how_many_O_each_metal_has)": "Zn at 2.03 Å (5 O), In at 2.23 Å (5 O); H at 0.977 Å", "from_the_defect_Å": 0.98, "in_the_perfect_film": "Zn at 1.98 Å (4 O), Zn at 2.00 Å (5 O), In at 2.08 Å (4 O)", "moved_from_there_Å": 0.34, "initial-state_shift_in_r²SCAN_eV": 0.43, "of_which_the_change_from_the_perfect_film_eV": 0.53, "shift_with_the_hole_eV": {"r²SCAN": 1.03, "LAK": 1.23, "HSE06": 1.06}}, {"line": "Zn 2p of atom 32", "is": "the nearest metal to an H on metal", "neighbours": "O at 1.95, 2.02 and 2.15 Å; H at 1.63 Å; nearest metal Zn at 3.09 Å", "from_the_defect_Å": 1.63, "in_the_perfect_film": "O at 1.98, 2.02, 2.05 and 2.15 Å; nearest metal Zn at 3.07 Å", "moved_from_there_Å": 0.94, "initial-state_shift_in_r²SCAN_eV": 0.52, "of_which_the_change_from_the_perfect_film_eV": 0.22, "shift_with_the_hole_eV": {"r²SCAN": 0.25, "LAK": 0.23, "HSE06": 0.26}}], "other_atoms_within_4_Å": {"columns": "the atom (and its neighbours), its distance from the defect in Å, its initial-state shift in r²SCAN, and the change in that from the perfect film, in eV", "rows": ["Zn 41 (4 O and 1 H, was 4 O) 1.73 -0.08 -0.21", "O 93 (InZn3) 1.96 0.21 0.53", "Zn 42 (5 O) 2.45 -0.46 0.03", "Zn 57 (4 O) 2.49 0.42 0.55", "O 149 (In2Zn2) 2.56 -0.10 -0.28", "O 76 (InZn3) 2.59 -0.13 -0.59", "O 121 (InZn3, was Zn4) 2.59 0.43 -0.22", "O 139 (InZn3) 2.73 0.12 0.00", "In 8 (5 O, was 6 O) 2.75 -0.04 -0.11", "O 80 (InZn3) 2.76 0.13 0.15", "In 16 (5 O, was 4 O) 2.82 0.23 -0.06", "Zn 70 (4 O) 2.87 0.21 -0.08", "O 132 (InZn3) 2.95 -0.48 -0.14", "O 90 (Zn4) 2.98 0.41 -0.01", "Zn 21 (4 O) 3.04 0.00 0.33", "O 107 (Zn4) 3.07 0.42 0.02", "O 115 (InZn3) 3.09 -0.07 0.17", "Zn 30 (4 O) 3.10 0.16 -0.19", "O 113 (InZn3) 3.10 0.09 0.07", "O 79 (Zn4) 3.10 -0.08 -0.08", "Zn 28 (4 O) 3.15 0.07 0.23", "Zn 23 (4 O) 3.29 -0.29 0.00", "O 73 (InZn3) 3.31 0.19 0.25", "O 142 (InZn3) 3.33 -0.22 0.06", "Zn 43 (4 O) 3.37 0.25 -0.12", "In 3 (5 O) 3.41 0.05 -0.13", "In 14 (5 O) 3.45 0.07 -0.07", "Zn 49 (4 O) 3.53 0.05 -0.15", "O 124 (Zn4) 3.71 -0.32 0.09", "O 145 (InZn3) 3.77 -0.08 -0.07", "O 128 (InZn3) 3.87 0.46 0.16", "Zn 67 (4 O) 3.93 0.30 0.01", "Zn 46 (4 O) 3.94 -0.20 0.12"]}, "initial-state_shifts_in_r²SCAN_of_the_cell's_80_O_other_than_a_hydroxyl's": {"mean_change_from_the_perfect_film_of_the_17_within_4_Å_eV": 0.01, "greatest_eV": {"here": 0.53, "at_the_same_sites_in_the_perfect_film": 0.66}, "number_over_+0.8_eV": {"here": 0, "at_the_same_sites_in_the_perfect_film": 0}}, "mean_seconds_for_one_hole_on_16_vCPUs,_with_the_last_two_starting_from_r²SCAN's_orbitals": {"the start in PBEsol": 215, "r²SCAN": 344, "LAK": 574, "HSE06": 2250}, "run_times": ["r²SCAN ground state, with core levels and field gradients, in VASP, 2 runs (153 to 155 atoms): 385 to 464 s each on 16 vCPUs (AMD EPYC, Intel Xeon).", "single points with a core hole in r²SCAN, then LAK, then HSE06, in VASP, 2 runs (155 atoms): 3,286 to 3,484 s each on 16 vCPUs (AMD EPYC).", "LAK ground state, with core levels and field gradients, in VASP (155 atoms): 501 s on 16 vCPUs (AMD EPYC).", "HSE06 ground state, with core levels and field gradients, in VASP (155 atoms): 2,466 s on 16 vCPUs (AMD EPYC)."]}